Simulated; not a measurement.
{"formula": "TlTiO(PO4)", "space_group": "Pna2_1", "property": "the electronic and static permittivities, Born charges and optical vibrations at Γ", "method": {"name": "the dielectric response, starting from the crystal as relaxed in r²SCAN", "program": "our DFT code", "run_in": "r²SCAN", "as_run": ["Our DFT code calculated the response to a field and the vibrations at Γ by perturbation theory in r²SCAN, for the relaxed crystal. The k-mesh may be coarse for the vibrations. It wasn't refined further, since a small error in their forces would change the static permittivity by under 4%."], "by_quantity": ["birefringence: r²SCAN, of the electrons alone, at long wavelengths; in size", "refractive index: r²SCAN, of the electrons alone, at long wavelengths"], "in_general": "Perturbation theory gives the electronic permittivity and, except in most magnets, the Born charges. Where it can't take the ground state's functional, another stands in. Harmonic vibrations give the ions' part. Against measurements, r²SCAN's electronic permittivity was typically 5% off (HSE06's 2%), at worst 31% high or 66% low, and the top frequency 3%. Across 120 crystals, r²SCAN's static permittivity was typically 4% off below 20, and 21% above. Our DFT code gives the electrons' response and force constants. A repeat uses VASP. Our own scripts take slopes where runs give only forces or Berry phases, impose symmetry and sum rules, find the modes, and apply Gonze and Lee's formulas."}, "notes": ["Our DFT code calculated the response to a field and the vibrations at Γ by perturbation theory in r²SCAN, for the relaxed crystal. The k-mesh may be coarse for the vibrations. It wasn't refined further, since a small error in their forces would change the static permittivity by under 4%."], "values": {"electronic_permittivity": 4.22, "static_permittivity": 24.7, "refractive_index": 2.054, "birefringence": 0.078, "lowest_optical_vibration_at_Γ_in_cm⁻¹": 27, "highest_vibration_at_Γ_without_the_longitudinal_shift_in_cm⁻¹": 1101, "highest_vibration_at_Γ_with_the_longitudinal_shift_in_cm⁻¹": 1109}, "structure": {"cell": {"a": 12.955, "b": 6.502, "c": 10.562}, "sites": [["Tl", "4a", 0.1026, 0.1925, 0], ["Tl", "4a", 0.1171, 0.788, 0.2446], ["Ti", "4a", 0.1298, 0.4997, 0.5689], ["Ti", "4a", 0.2448, 0.7643, 0.8199], ["P", "4a", 0.0016, 0.3369, 0.3135], ["P", "4a", 0.1815, 0.005, 0.5618], ["O", "4a", 0.0123, 0.5404, 0.6891], ["O", "4a", 0.0139, 0.4852, 0.425], ["O", "4a", 0.0937, 0.8026, 0.8343], ["O", "4a", 0.0999, 0.2056, 0.2969], ["O", "4a", 0.1146, 0.195, 0.5884], ["O", "4a", 0.1158, 0.8146, 0.5317], ["O", "4a", 0.2228, 0.4635, 0.4332], ["O", "4a", 0.2222, 0.5505, 0.6878], ["O", "4a", 0.2488, 0.4626, 0.1775], ["O", "4a", 0.2457, 0.5456, 0.9482]], "relaxed_in": "r²SCAN", "starting_structure": "a measured one from the Crystallography Open Database"}, "notes_on_the_results": {"notes": ["Electronic permittivity ε∞, with the ions held: 4.07 along a, 4.20 along b and 4.39 along c, with a mean of 4.22. Well below the gap and above the vibrations, the mean gives a refractive index of 2.054, and the birefringence is 0.078.", "Born charges in e, as means over directions, with their range over an element's sites: Tl +1.85, Ti +5.72 to +6.06, P +4.25 to +4.39, O −2.92 to −2.12.", "Static permittivity, with the ions free and the cell held: 17.8 along a, 21.7 along b and 34.5 along c, with a mean of 24.7. Of the 20.5 that the ions add to the mean, 2.58 comes from the vibration at 179 cm⁻¹ (kinetic energy 47% Ti and 45% O). The lowest vibration that adds 0.1 or more is at 30 cm⁻¹ (98% Tl), and adds 0.17. The polar vibrations' mean frequency, weighted by what each adds and taken over inverse squares, is 81 cm⁻¹.", "Optical vibrations at Γ, without the longitudinal shift, run from 27 to 1101 cm⁻¹, and number 189. The lowest one's kinetic energy is 98% Tl, and the highest one's 64% O and 35% P. With the field that a long polar wave brings, the highest frequency in any direction is 1109 cm⁻¹."]}, "run_times": {"this_calculation": ["Our DFT code, r²SCAN DFPT Γ-point phonons, permittivity and Born charges with their ground state (64 atoms, 12 k-points, further k-points of its own for the field's response): 9.8 min on 16 vCPUs (Intel Xeon)."]}}